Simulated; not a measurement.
{"formula": "LaMn4O(BO3)3", "space_group": "Cm", "property": "surface energy and band edges", "of": {"face": "(1 1 -1)", "terminations": ["O (out of MnO), with OB at 0.32 Å beneath it as cut", "Mn (out of MnO), with Mn2O2 at 0.72 Å beneath it as cut"]}, "method": {"name": "r²SCAN+U (U = 1.7 eV on Mn) on a slab", "program": "dft"}, "notes": ["The cut shares one plane's atoms unevenly between the two sides, and a face that ends in a whole plane can have very different values.", "The cut breaks 15.8 Mn–O (2.16 to 2.56 Å) and 3.2 La–O (2.31 to 2.40 Å) bonds per nm², for the two new faces together.", "The slab's two sides differ, so its energy and stress are their means, and any pair of numbers is in the order of the terminations.", "With a U, the d or f electrons at a face may have several states, and no other was sought.", "The slab is bare and stoichiometric. A learned potential (PET-OMat) chose its cut.", "The remaining notes are on the crystal's structure and ground state.", "In our tests on oxides of divalent Mn or Ni, the gap in r²SCAN with a U was mostly too narrow, by up to 1.8 eV.", "r²SCAN+U can choose the wrong magnetic order, or give one to a crystal that really has none."], "caution": "Some of these results are doubtful; see the notes after them.", "values": {"mean_surface_energy_J_per_m2": null, "ionisation_energy_eV": null, "electron_affinity_eV": null}, "structure": {"cell": {"a": 7.816, "b": 15.512, "c": 3.447, "beta": 100.25}, "sites": [["La", "2a", -0.0022, 0, -0.0017], ["Mn", "4b", 0.1557, 0.3845, 0.3476], ["Mn", "4b", 0.2968, 0.1783, 0.6775], ["B", "2a", 0.3994, 0, 0.7248], ["B", "4b", 0.4762, 0.3011, 0.1058], ["O", "2a", 0.2223, 0, 0.6032], ["O", "2a", 0.799, 0, 0.4152], ["O", "4b", 0.129, 0.1532, 0.1115], ["O", "4b", 0.3212, 0.3353, 0.9133], ["O", "4b", 0.478, 0.2235, 0.2974], ["O", "4b", 0.4852, 0.0776, 0.7835]], "relaxed_in": "r²SCAN+U (U = 1.7 eV on Mn)", "starting_structure": "a calculated one from the Open Quantum Materials Database", "slab": {"atoms": 108, "thickness_A": 19.5, "surface_cell": {"a": 7.96, "b": 8.68, "gamma": 66.0}}}, "ground_state": {"method": "r²SCAN+U", "program": "dft", "energy_above_hull_meV_per_atom": 40, "magnetic_order": "antiferromagnetic"}, "notes_on_the_results": {"notes": ["As cut, the slab has an electric field inside, from a polar cut or from charge that passes between its sides, and it wasn't relaxed. Another termination of this face needn't have one. Such a field tilts a slab's levels, and makes its energy depend on its thickness. So its figures are unreliable, and none is given as a value."], "on_the_method": {"known_error": "None applies, since it gives no value."}}, "run_times": {"this_property": ["The learned potential PET-OMat, first guess at the structure, which DFT may not use (18 atoms): 12 s on 4 vCPUs (Intel Xeon).", "The learned potential PET-OMat, screening and relaxations of candidate slabs, 6 runs: from 8 s (at most 96 atoms) to 10 min (at most 96 atoms, 12 faces) on 16 vCPUs, summing to 21 min.", "r²SCAN+U single point, 26 runs (spin-polarised): from 8 s (18 atoms, 72 k-points) to 22 min (108 atoms, 49 k-points, cell with vacuum) on 16 vCPUs, summing to 2.5 h.", "r²SCAN+U single point, 2 runs (180 atoms, 28 k-points, spin-polarised, cell with vacuum): 12 to 14 min each on 32 vCPUs (AMD EPYC).", "r²SCAN+U relaxation in a fixed cell, 6 runs (spin-polarised, cell with vacuum): from 45 s (36 atoms, 15 k-points, 7 steps) to 23 min (108 atoms, 25 k-points, 10 steps) on 16 vCPUs, summing to 31 min.", "r²SCAN+U single point with band energies, 2 runs (spin-polarised): 8 s (18 atoms, 45 k-points, bands at 1 k-point) and 3.4 min (54 atoms, 18 k-points, bands at 38 k-points, cell with vacuum) on 16 vCPUs.", "HSE06 single point with band energies (18 atoms, 45 k-points, bands at 2 k-points, spin-polarised): 90 s on 16 vCPUs (Intel Xeon).", "HSE06 single point, 2 runs (spin-polarised, cell with vacuum): 2.2 min (36 atoms, 8 k-points) and 8.8 min (72 atoms, 9 k-points) on 16 vCPUs (Intel Xeon).", "Together these used 71 vCPU-hours.", "These runs were for 8 cuts of its faces together."]}}